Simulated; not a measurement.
{"formula": "AgGa5Se4S4", "space_group": "P-42m", "property": "infrared spectrum", "method": {"name": "r²SCAN, from the harmonic vibrations at Γ and the Born charges", "program": "dft", "known_error": "In our tests of r²SCAN on 200 measured infrared and Raman lines of 41 crystals, half of the frequencies were within 1.6% and nine in ten within 7%, soft ones worst, but no intensity was compared with a measurement."}, "notes": ["By symmetry, the optical modes are 5A1 + 3B1, seen in Raman spectra alone; 6B2 + 11E, seen in both Raman and infrared spectra; and 3A2, seen in neither.", "Only a few kinds of bond are examined in naming a mode's motion, so it may also stretch others.", "The lines are at their harmonic, transverse frequencies. Stability away from Γ wasn't calculated. Intensities are areas, averaged over directions and for a mole of the formula as it's written. A relative one has the largest as 100, and is null where symmetry forbids the line. Brackets give the direction of the field that is absorbed. Only the main shares of the kinetic energy are given.", "The remaining notes are on the crystal's structure and ground state.", "r²SCAN puts Cu's and Ag's filled d levels too high, so such a compound's gap is typically 0.6 to 1.1 eV too narrow, and can close."], "values": {"infrared_active_lines": 17, "strongest_line_cm-1": 262, "its_intensity_km_per_mol": 1323, "total_intensity_km_per_mol": 3644, "highest_polar_longitudinal_frequency_cm-1": 369, "lines": [{"frequency_cm-1": 41, "symmetry": "E (⊥ c)", "relative_intensity": 0, "raman_active": true, "kinetic_energy": "Ag 47%, Se 33%, Ga 17%"}, {"frequency_cm-1": 63, "symmetry": "E (⊥ c)", "relative_intensity": 0, "raman_active": true, "kinetic_energy": "Ga 62%, Se 17%"}, {"frequency_cm-1": 71, "symmetry": "B2 (∥ c)", "relative_intensity": 2, "raman_active": true, "kinetic_energy": "Ag 58%, Se 36%"}, {"frequency_cm-1": 81, "symmetry": "A1", "relative_intensity": null, "raman_active": true, "kinetic_energy": "Se 55%, Ga 36%"}, {"frequency_cm-1": 89, "symmetry": "A2", "relative_intensity": null, "raman_active": false, "kinetic_energy": "Ga 64%, Se 31%"}, {"frequency_cm-1": 93, "symmetry": "E (⊥ c)", "relative_intensity": 2, "raman_active": true, "kinetic_energy": "Se 54%, Ga 36%"}, {"frequency_cm-1": 96, "symmetry": "B1", "relative_intensity": null, "raman_active": true, "kinetic_energy": "Ga 67%, Se 30%"}, {"frequency_cm-1": 109, "symmetry": "E (⊥ c)", "relative_intensity": 0, "raman_active": true, "kinetic_energy": "Ga 58%, Se 19%, S 19%"}, {"frequency_cm-1": 138, "symmetry": "E (⊥ c)", "relative_intensity": 4, "raman_active": true, "kinetic_energy": "Ga 62%, S 36%"}, {"frequency_cm-1": 148, "symmetry": "A1", "relative_intensity": null, "raman_active": true, "kinetic_energy": "Se 91%"}, {"frequency_cm-1": 149, "symmetry": "E (⊥ c)", "relative_intensity": 11, "raman_active": true, "kinetic_energy": "Se 62%, Ag 22%, Ga 15%"}, {"frequency_cm-1": 152, "symmetry": "B2 (∥ c)", "relative_intensity": 5, "raman_active": true, "kinetic_energy": "Ga 67%, S 17%, Se 16%"}, {"frequency_cm-1": 166, "symmetry": "B2 (∥ c)", "relative_intensity": 1, "raman_active": true, "kinetic_energy": "Se 58%, Ag 28%"}, {"frequency_cm-1": 227, "symmetry": "B2 (∥ c)", "relative_intensity": 0, "raman_active": true, "kinetic_energy": "S 54%, Se 41%"}, {"frequency_cm-1": 237, "symmetry": "A1", "relative_intensity": null, "raman_active": true, "kinetic_energy": "S 52%, Se 39%"}, {"frequency_cm-1": 243, "symmetry": "A2", "relative_intensity": null, "raman_active": false, "kinetic_energy": "Se 68%, Ga 23%", "motion": "stretches Ga–Se"}, {"frequency_cm-1": 246, "symmetry": "B1", "relative_intensity": null, "raman_active": true, "kinetic_energy": "Se 69%, Ga 27%", "motion": "stretches Ga–Se"}, {"frequency_cm-1": 254, "symmetry": "E (⊥ c)", "relative_intensity": 1, "raman_active": true, "kinetic_energy": "Ga 43%, S 35%, Se 22%", "motion": "stretches Ga–Se and Ga–S"}, {"frequency_cm-1": 259, "symmetry": "E (⊥ c)", "relative_intensity": 11, "raman_active": true, "kinetic_energy": "Ga 62%, Se 27%", "motion": "stretches Ga–Se"}, {"frequency_cm-1": 262, "symmetry": "E (⊥ c)", "relative_intensity": 100, "raman_active": true, "kinetic_energy": "Ga 40%, S 35%, Se 25%", "motion": "stretches Ga–Se and Ga–S"}, {"frequency_cm-1": 281, "symmetry": "A2", "relative_intensity": null, "raman_active": false, "kinetic_energy": "S 85%", "motion": "stretches Ga–S"}, {"frequency_cm-1": 284, "symmetry": "E (⊥ c)", "relative_intensity": 40, "raman_active": true, "kinetic_energy": "S 61%, Ga 37%", "motion": "stretches Ga–S"}, {"frequency_cm-1": 286, "symmetry": "A1", "relative_intensity": null, "raman_active": true, "kinetic_energy": "S 57%, Ga 29%"}, {"frequency_cm-1": 291, "symmetry": "B2 (∥ c)", "relative_intensity": 20, "raman_active": true, "kinetic_energy": "Ga 63%, S 23%"}, {"frequency_cm-1": 317, "symmetry": "B1", "relative_intensity": null, "raman_active": true, "kinetic_energy": "S 93%", "motion": "stretches Ga–S"}, {"frequency_cm-1": 336, "symmetry": "E (⊥ c)", "relative_intensity": 28, "raman_active": true, "kinetic_energy": "S 71%, Ga 29%", "motion": "stretches Ga–S"}, {"frequency_cm-1": 343, "symmetry": "B2 (∥ c)", "relative_intensity": 49, "raman_active": true, "kinetic_energy": "S 79%, Ga 21%", "motion": "stretches Ga–S"}, {"frequency_cm-1": 361, "symmetry": "A1", "relative_intensity": null, "raman_active": true, "kinetic_energy": "S 76%, Ga 22%", "motion": "stretches Ga–S"}]}, "structure": {"cell": {"a": 5.365, "c": 11.431}, "sites": [["Ag", "1a", 0, 0, 0], ["Ga", "1b", 0.5, 0.5, 0.5], ["Ga", "4m", 0, 0.5, 0.2694], ["Se", "4n", 0.2672, 0.2672, 0.146], ["S", "4n", 0.243, 0.243, 0.606]], "relaxed_in": "r²SCAN", "starting_structure": "a calculated one, made by putting other elements into a structure from the Materials Project or the Crystallography Open Database and relaxing it with the learned potential PET-OMat"}, "ground_state": {"method": "r²SCAN", "program": "dft", "energy_above_hull_meV_per_atom": 13, "magnetic_order": "none"}, "notes_on_the_results": {"notes": ["The Born charges, as means over directions and each element's atoms, are 1.07 for Ag, 2.63 for Ga, −1.49 for Se and −2.06 for S. A line's dipole needn't follow from the mean Born charges, since their principal values run from 0.88 to 1.44 for Ag, from 2.06 to 3.24 for Ga, from −2.43 to −0.81 for Se and from −2.62 to −1.19 for S."]}, "run_times": {"this_property": ["r²SCAN DFPT Γ-point phonons, permittivity and Born charges with their ground state (14 atoms, 64 k-points, further k-points of its own for the field's response): 54 s on 16 vCPUs (AMD EPYC)."]}}